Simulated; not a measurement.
{"formula": "Ni2HfGa", "space_group": "Fm-3m", "property": "relaxed structure and ground state", "method": {"name": "vdW-DF-cx", "program": "VASP 6.6.1", "in_general": "The crystal is relaxed with density functional theory in VASP, a plane-wave PAW code, using vdW-DF-cx, a nonlocal van der Waals functional, with spin. DFT starts from a learned potential's guess (PET-MAD or PET-OMat) where that lies near the starting structure, and from the starting structure too where the guess goes far. A few collinear magnetic orders are tried wherever a moment survives, and the relaxation keeps the starting symmetry unless such an order lowers it. All this is at 0 K, for perfectly ordered crystals, without zero-point energy, spin–orbit coupling or a Hubbard U. VASP gives the energies, forces and stresses, and our own optimiser moves the atoms and the cell, with the stress corrected for the finite cutoff."}, "values": {"volume_Å3_per_atom": 13.58, "density_g_per_cm3": 11.18, "formation_energy_eV_per_atom": -0.583, "band_gap_eV": 0.0, "magnetic_order": "none"}, "structure": {"cell": {"a": 6.011}, "sites": [["Ni", "8c", 0.25, 0.25, 0.25], ["Hf", "4a", 0, 0, 0], ["Ga", "4b", 0.5, 0.5, 0.5]], "relaxed_in": "vdW-DF-cx", "starting_structure": "a measured one from the Crystallography Open Database", "before_relaxation": {"space_group": "Fm-3m", "cell": {"a": 6.045}, "sites": [["Ni", "8c", 0.25, 0.25, 0.25], ["Hf", "4a", 0, 0, 0], ["Ga", "4b", 0.5, 0.5, 0.5]]}}, "measured": ["Measured at an unlisted temperature: a = 6.045 Å (Materials Letters 1, 90, 1983; COD 1523077). The relaxed volume is 1.7% smaller."], "notes_on_the_results": {"notes": ["Relaxed Ni₂HfGa: space group Fm-3m, 4 atoms in the primitive cell, 13.58 Å³ per atom, 11.18 g/cm³", "Neighbours: Ni has 4 Hf at 2.60 Å, 4 Ga at 2.60 Å and 6 Ni at 3.01 Å. Hf has 8 Ni at 2.60 Å and 6 Ga at 3.01 Å. Ga has 8 Ni at 2.60 Å and 6 Hf at 3.01 Å.", "Formation energy: −0.583 eV per atom, from ferromagnetic fcc Ni (space group Fm-3m), hcp Hf (space group P6_3/mmc) and α-Ga (space group Cmce).", "Magnetism: no moments. No lower state came from starting with parallel or opposed spins.", "Band gap (vdW-DF-cx): none, so it is a metal. The density of states at the Fermi level, averaged over about 0.1 eV, is 0.71 per eV per atom."]}, "run_times": {"this_calculation": ["VASP, vdW-DF-cx single point, 11 runs (light settings): from 21 s (4 atoms, 432 k-points, spin-polarised) to 3.1 min (8 atoms, 256 k-points, spin-polarised) on 16 vCPUs, summing to 13 min.", "The learned potential PET-OMat, finite-difference Hessian to precondition DFT's relaxation, 2 runs (4 atoms): 10 to 11 s each on 4 vCPUs (AMD EPYC).", "VASP, vdW-DF-cx relaxation, 2 runs (4 atoms): 51 s (7×7×7 k-mesh, 2 steps) and 2.6 min (2,000 k-points, 3 steps) on 16 vCPUs.", "VASP, vdW-DF-cx single point with band energies (4 atoms, 9×9×9 k-mesh, bands at 83 k-points): 53 s on 16 vCPUs (AMD EPYC).", "Together these used 4.8 vCPU-hours."]}}